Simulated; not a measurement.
{"formula": "ScAgZnSn", "space_group": "Pmmm", "property": "relaxed structure and formation energy", "method": {"name": "r²SCAN", "program": "dft", "known_error": "On alloys and other crystals with few anions or none in our tests, it missed measured formation enthalpies by 0.05 eV per atom and volumes by 1.5% on average. Its competing phases and elements may have used any of our builds. Put on one zero, their energies agreed within 0.13 meV per atom in nine of ten, but about one magnetic run in fifty ended in another state."}, "notes": ["A learned potential took the relaxation's first steps, and DFT finished it. No distortion of lower symmetry was looked for, except any that an order of spins or orbitals brings, so the crystal may be unstable against one.", "The values with spin–orbit coupling rest on a further run, with no atom moved. All the others leave it out.", "The hull is built from a list of measured and predicted phases of these elements, in the same method. Most of those were relaxed by a learned potential and then loosely by DFT, which in a few left the potential's cell as it was.", "In our tests the cohesive energies of 22 transition metals missed by 0.4 eV per atom on average, and a compound carries its elements' errors in proportion.", "The states at the Fermi level are averaged over about 0.1 eV.", "Our list of phases has no other structure of this formula, so none was compared.", "r²SCAN puts grey tin, the reference for Sn, about 0.1 eV per atom too far below white tin, the metal (against the real difference in Mehl et al., arXiv:2010.07168). So a metal's formation energy can be about 0.1 eV too high for each Sn atom, as our fit to measured intermetallics also finds, with a wide scatter. That changes its energy above the hull only where elemental Sn is a competing phase."], "structure": {"cell": {"a": 4.213, "b": 4.157, "c": 4.38}, "sites": [["Sc", "1a", 0, 0, 0], ["Ag", "1g", 0, 0.5, 0.5], ["Zn", "1d", 0.5, 0, 0.5], ["Sn", "1f", 0.5, 0.5, 0]], "relaxed_in": "r²SCAN", "before_relaxation": {"source": "a calculated one from the Alexandria database", "space_group": "Pmmm", "cell": {"a": 4.219, "b": 4.232, "c": 4.385}, "sites": [["Sc", "1a", 0, 0, 0], ["Ag", "1g", 0, 0.5, 0.5], ["Zn", "1d", 0.5, 0, 0.5], ["Sn", "1f", 0.5, 0.5, 0]]}}, "values": {"formation_energy_eV_per_atom": -0.325, "energy_above_hull_meV_per_atom": 66, "cohesive_energy_eV_per_atom": 3.23, "band_gap_eV": 0.0, "states_at_fermi_level_per_eV_per_atom": 0.48, "unenhanced_sommerfeld_coefficient_mJ_per_K2_per_mol_of_atoms": 1.12, "density_g_per_cm3": 7.29, "volume_Å3_per_atom": 19.17, "magnetic_order": "none", "formation_energy_with_spin_orbit_eV_per_atom": -0.325, "band_gap_with_spin_orbit_eV": 0.0, "states_at_fermi_level_with_spin_orbit_per_eV_per_atom": 0.48, "dimensions_of_bonding": 3, "is_polar": false, "nearest_neighbours_Å": {"Ag–Zn": 2.96, "Sc–Sn": 2.96}, "neighbours": {"Sc": "4 Sn at 2.96 Å, 4 Ag at 3.02 Å and 4 Zn at 3.04 Å [cuboctahedron]", "Ag": "4 Zn at 2.96 Å, 4 Sc at 3.02 Å and 4 Sn at 3.04 Å [cuboctahedron]", "Zn": "4 Ag at 2.96 Å, 4 Sn at 3.02 Å and 4 Sc at 3.04 Å [cuboctahedron]", "Sn": "4 Sc at 2.96 Å, 4 Zn at 3.02 Å and 4 Ag at 3.04 Å [cuboctahedron]"}, "lowest_mixture_of_other_formulas": [{"formula": "ScAgSn", "space_group": "P6_3mc", "share_of_atoms": 0.672, "formation_energy_eV_per_atom": -0.499, "structure_is_by_analogy": true}, {"formula": "Sc2Zn17", "space_group": "R-3m", "share_of_atoms": 0.246, "formation_energy_eV_per_atom": -0.212, "structure_is_by_analogy": true}, {"formula": "Ag6Zn7", "space_group": "R-3m", "share_of_atoms": 0.056, "formation_energy_eV_per_atom": -0.052, "structure_is_from": "Alexandria"}, {"formula": "Sn", "share_of_atoms": 0.026}], "energy_above_that_mixture_meV_per_atom": 66}, "notes_on_the_results": {"notes": ["The formation energy is relative to hcp Sc (ferromagnetic in r²SCAN, unlike the real metal; the moments lower that metal by about 40 meV per Sc atom), fcc Ag, hcp Zn and grey Sn.", "The ScAgSn in the mixture lies 9 meV per atom below a measured form, which is in space group Ima2 (COD 4307155).", "No lower state came from starting with parallel or opposed spins."]}, "run_times": {"relaxation_and_ground_state": ["The learned potential PET-MAD, first guess at the structure, which DFT may not use (4 atoms): 16 s on 4 vCPUs (AMD EPYC).", "r²SCAN single point, 10 runs: from 6 s (4 atoms, 432 k-points, light settings) to 18 s (8 atoms, 216 k-points, spin-polarised, light settings) on 4 vCPUs (AMD EPYC), summing to 2.1 min.", "r²SCAN relaxation (4 atoms, 490 k-points, 5 steps): 8 s on 4 vCPUs (AMD EPYC).", "r²SCAN relaxation (4 atoms, 2,662 k-points, 5 steps): 18 s on 16 vCPUs (AMD EPYC).", "r²SCAN single point with band energies (4 atoms, 588 k-points, bands at 462 k-points): 14 s on 4 vCPUs (AMD EPYC).", "r²SCAN single point with density of states (4 atoms, 2,000 k-points): 24 s on 4 vCPUs (AMD EPYC).", "r²SCAN+SOC single point with density of states (4 atoms, 2,000 k-points): 19 s on 16 vCPUs (AMD EPYC).", "Together these used 22 vCPU-minutes."]}}